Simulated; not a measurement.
{"material": "amorphous ZrO₂", "defect": "Cl in place of O", "method": "These results are calculated by density functional theory, in the hybrid HSE06 unless a key names another functional. The film is modelled by 6 periodic cells, with no surface, which were chosen from 12 for a low energy and a wide gap. First the learned potential PET-MAD-S 1.6 quenched them from the melt at about 70 K/ps, with springs to keep hot anions from pairing. r²SCAN then aged each by keeping whichever of over 100 local disturbances lowered it, and r²SCAN+rVV10 relaxed it to zero stress. Plain r²SCAN then relaxed its atoms once more. Each site is a random O atom of a cell. The film only relaxes about the defect, and isn't melted or annealed with it, so an impurity that was there during growth may be bonded otherwise. Our plane-wave PAW DFT code relaxed each charge at fixed volume and spin, first in r²SCAN (500 eV) from distorted starts and from the neighbouring charges' structures, and then in HSE06 (450 eV) from the best of those, at Γ. Spin–orbit coupling and zero-point motion are left out. Charged cells have Kumagai and Oba's correction, and vertical levels that of Gake et al., both in our own code, with the film's dielectric constants from perturbation theory in r²SCAN, at Γ in one to three of its cells.", "known_error": "In our tests, mostly on vacancies, H and main-group guests in oxides and nitrides, a site's thermodynamic level in HSE06 moved by 0.05 eV in VASP at the same structures (root mean square), by 0.2 in a cell four times as large, and by 0.2 with 60% more starts, which moved a mean of six sites by 0.1. Most hardly moved, and a few by 1 eV or more. Those starts moved HSE06's vertical levels by 0.4 eV, and formation energies in both HSE06 and r²SCAN by 0.2, apart from two sites in Si₃N₄. Where we compared them, HSE06's gaps of such cells lay from about 1.5 eV under measured ones (SiO₂ and AlN) to about 1 over (Nb₂O₅), so whether a level near an edge is in a real film's gap isn't settled.", "check_against_measurements": "In HSE06, eleven vertical levels in amorphous oxides were 0.9 eV from measured absorption, photoemission and detrapping energies (root mean square), which misses our bar of 0.6, though an absorption also has the attraction that these leave out. The error in a change was 1.2 eV, against 2.1 for predicting none. HSE06's thermodynamic levels in two silicate glasses failed against redox potentials in melts: under 80% of pairs were in order, and changes were worse than predicting none. A melt compensates each charge and these cells don't, and the errors follow the defect's charge, by about 1 eV for each unit.", "definitions": "A level is the Fermi level at which two relaxed charges are equal in energy, whatever barrier lies between them. A vertical level keeps the atoms of its first charge, and has no attraction between electron and hole. Each method's edges are its own highest filled and lowest empty levels of the same cell with nothing added. They can be tail states, and they and the film's own traps can lie on the miscoordinated atoms that a fast quench leaves. U is the level at which a charge gains an electron less that at which it loses one. It is given only at sites where every carrier is on or beside the defect, so its mean needn't be the difference of the mean levels. A carrier counts as spread if under about half of it lies in a sphere of 15 atoms' volume. So small a cell can't hold a shallow, hydrogen-like state. A state with no unpaired electron is spin-restricted. Each method has its own state of each charge, which is the lowest that it found, except that one with a spread carrier has to be 0.7 eV lower to count, and one with a carrier trapped elsewhere 0.5 eV. Charges that weren't tried can be lower, as the film itself can trap further carriers. A bond is any contact within 0.45 Å of the covalent radii's sum that no third atom bridges at over 80°. Formation energies have the Fermi level at the method's own valence edge, and exchange atoms with Cl₂ molecules and O₂ molecules. They leave out what the glass itself gained, where undoing the defect shows a gain.", "charges_tried": ["+1", "0", "−1"], "sites": 6, "levels": [{"charges": "+1/0", "above_valence_edge_in_hse06_ev": {"mean": 4.48, "standard_deviation": 0.16, "sites": 6}, "below_conduction_edge_in_hse06_ev": {"mean": 0.73, "standard_deviation": 0.18, "sites": 6}, "above_valence_edge_by_site_in_hse06_ev": [4.63, 4.51, 4.17, 4.55, 4.51, 4.53], "above_valence_edge_where_all_carriers_are_on_or_beside_the_defect_in_hse06_ev": {"mean": 4.53, "standard_deviation": 0.03, "sites": 2}, "above_valence_edge_in_r2scan_ev": {"mean": 3.61, "standard_deviation": 0.11, "sites": 6}, "notes_on_hse06": ["At 4 of the 6 sites a carrier lies mainly on the film's atoms beyond the defect's first neighbours at charge 0, in a trap that the film has anyway or that the defect made.", "At 2 of the 6 sites the spin changes on the atoms beside the Cl, and hardly on the Cl itself."]}, {"charges": "0/−1", "above_valence_edge_in_hse06_ev": {"mean": 4.52, "standard_deviation": 0.21, "sites": 6}, "below_conduction_edge_in_hse06_ev": {"mean": 0.69, "standard_deviation": 0.15, "sites": 6}, "above_valence_edge_by_site_in_hse06_ev": [4.8, 4.66, 4.21, 4.36, 4.57, 4.49], "above_valence_edge_in_r2scan_ev": {"mean": 3.76, "standard_deviation": 0.17, "sites": 6}, "notes_on_hse06": ["At 4 of the 6 sites a carrier lies mainly on the film's atoms beyond the defect's first neighbours at charge 0 and −1, in a trap that the film has anyway or that the defect made.", "At 2 of the 6 sites a carrier lies mainly on the film's atoms beyond the defect's first neighbours at charge −1, in a trap that the film has anyway or that the defect made."]}, {"charges": "+1/−1", "above_valence_edge_in_hse06_ev": {"mean": 4.5, "standard_deviation": 0.17, "sites": 6}, "below_conduction_edge_in_hse06_ev": {"mean": 0.71, "standard_deviation": 0.15, "sites": 6}, "above_valence_edge_by_site_in_hse06_ev": [4.72, 4.58, 4.19, 4.46, 4.54, 4.51], "above_valence_edge_in_r2scan_ev": {"mean": 3.69, "standard_deviation": 0.14, "sites": 6}, "notes_on_hse06": ["At all 6 sites a carrier lies mainly on the film's atoms beyond the defect's first neighbours at charge −1, in a trap that the film has anyway or that the defect made."]}], "vertical_levels": [{"from_charge": "0", "to_charge": "+1", "above_valence_edge_in_hse06_ev": {"mean": 3.45, "standard_deviation": 0.06, "sites": 2}, "below_conduction_edge_in_hse06_ev": {"mean": 1.67, "standard_deviation": 0.26, "sites": 2}, "above_valence_edge_by_site_in_hse06_ev": [null, null, null, 3.49, 3.4, null], "notes_on_hse06": ["At 4 of the 6 sites there is no value, as a carrier lay away from the defect, the orbital nearest the gap wasn't the defect's, the changed state wasn't found on it, or a calculation failed. The mean leaves such sites out."]}], "states_in_hse06": [{"charge": "+1", "sites_where_it_is_the_lowest_of_the_charges_tried_somewhere_in_the_gap": 6, "sites_by_unpaired_electrons": {"0": 6}, "bonds_of_the_added_Cl": {"Zr": {"mean_number": 3.5, "mean_length_angstrom": 2.74}}, "formation_energy_in_hse06_ev": {"mean": -0.81, "standard_deviation": 0.76, "sites": 6}, "formation_energy_in_r2scan_ev": {"mean": -0.01, "standard_deviation": 0.8, "sites": 6}}, {"charge": "0", "sites_by_where_its_carriers_lie": {"some trapped elsewhere in the film": 4, "on or beside the defect": 2}, "sites_where_it_is_the_lowest_of_the_charges_tried_somewhere_in_the_gap": 4, "sites_by_unpaired_electrons": {"1": 6}, "sites_by_element_with_most_spin": {"Zr": 6}, "the_guests_spin_and_bonds_are_of": "the 2 of these sites with no carrier elsewhere", "spin_on_the_added_Cl_where_the_state_has_unpaired_electrons": {"mean": 0.02, "standard_deviation": 0.0, "sites": 2}, "bonds_of_the_added_Cl": {"Zr": {"mean_number": 4.0, "mean_length_angstrom": 2.71}}, "formation_energy_in_hse06_ev": {"mean": 3.67, "standard_deviation": 0.8, "sites": 6}, "formation_energy_in_r2scan_ev": {"mean": 3.6, "standard_deviation": 0.84, "sites": 6}}, {"charge": "−1", "sites_by_where_its_carriers_lie": {"some trapped elsewhere in the film": 6}, "sites_where_it_is_the_lowest_of_the_charges_tried_somewhere_in_the_gap": 6, "sites_by_unpaired_electrons": {"0": 5, "2": 1}, "sites_by_element_with_most_spin": {"Zr": 1}, "spin_on_the_added_Cl_where_the_state_has_unpaired_electrons": {"mean": 0.0, "sites": 1}, "bonds_of_the_added_Cl": {"Zr": {"mean_number": 3.5, "mean_length_angstrom": 2.7}}, "formation_energy_in_hse06_ev": {"mean": 8.19, "standard_deviation": 0.93, "sites": 6}, "formation_energy_in_r2scan_ev": {"mean": 7.36, "standard_deviation": 0.94, "sites": 6}}], "film": {"cells": 6, "atoms_in_a_cell": {"O": 72, "Zr": 36}, "atoms_of_all_its_cells_by_number_of_bonds_in_r2scan": {"O": {"2": 12, "3": 262, "4": 156, "5": 2}, "Zr": {"5": 6, "6": 79, "7": 109, "8": 21, "9": 1}}, "density_in_r2scan_rvv10_g_per_cm3": 5.51, "static_dielectric_constant_in_r2scan": 21.55, "electronic_dielectric_constant_in_r2scan": 4.72, "gap_in_hse06_ev": 5.21, "gap_in_r2scan_ev": 4.05, "cells_found_to_trap_one_hole_stably_with_nothing_added_in_hse06": "6 of 6", "level_of_that_hole_above_valence_edge_in_hse06_ev": {"mean": 0.97, "standard_deviation": 0.06, "sites": 6}, "cells_found_to_trap_one_electron_stably_with_nothing_added_in_hse06": "6 of 6", "level_of_that_electron_above_valence_edge_in_hse06_ev": {"mean": 4.61, "standard_deviation": 0.12, "sites": 6}}, "run_times": ["a batch of r²SCAN relaxations in our DFT code, 87 runs (108 atoms): 10 to 548 s each on 16 vCPUs (AMD EPYC, Intel Xeon).", "a batch of HSE06 relaxations in our DFT code, 35 runs (2 to 108 atoms): 10 to 982 s each on 16 vCPUs (AMD EPYC, Intel Xeon).", "a batch of HSE06 single points in our DFT code, 2 runs (108 atoms): 37 to 39 s each on 16 vCPUs (AMD EPYC)."]}